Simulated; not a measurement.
{"formula": "FeNi", "space_group": "P4/mmm", "property": "magnetic ground state among collinear orders", "method": {"name": "r²SCAN", "program": "dft", "known_error": "On metals of V to Ni other than oxides and halides in our tests, it told rightly whether a magnet has a net moment or is an antiferromagnet in 82 of 96, made strong magnets' net moments 14% too large on average, and gave moments to 13 of 22 that have no magnetic order."}, "notes": ["The moments are spins alone, and a site's is that within a sphere whose radius is about 0.4 of its atom's shortest bond.", "Moments that are too large can reverse the polarisation's sign, as they do in iron.", "In our tests r²SCAN made most magnetic metals' net moments too large, a few by over half. A weak moment can be several times too large, and even a large one may not be real."], "caution": "Some of these results are doubtful; see the notes after them.", "values": {"magnetic_order": "ferromagnetic", "kind_of_order_is_decided_in_this_method": true, "net_moment_μB_per_formula_unit": 3.53, "magnetisation_T": 1.84, "site_moments_μB": {"Fe": 2.95, "Ni": 0.76}, "spin_polarisation_at_fermi_level_percent": -55, "list_of_orders": [{"order": "parallel spins", "energy_meV_per_magnetic_atom": 0}, {"order": "spins opposed in none of the Fe–Fe pairs at 2.51 Å, half at 3.54 Å and none at 3.55 Å", "energy_meV_per_magnetic_atom": 58}, {"order": "spins opposed in none of the Fe–Fe pairs at 2.51 Å, all at 3.54 Å and none at 3.55 Å", "energy_meV_per_magnetic_atom": 137}, {"order": "spins opposed in half of the Fe–Fe pairs at 2.51 Å, none at 3.54 Å and all at 3.55 Å", "energy_meV_per_magnetic_atom": 161}, {"order": "spins opposed in all of the Fe–Fe pairs at 2.51 Å, all at 3.54 Å and none at 3.55 Å", "energy_meV_per_magnetic_atom": 191}]}, "measured": ["The measured magnetic order is ferromagnetic (quoted by Giannopoulos et al., Scientific Reports, 2018).", "A real order can be non-collinear, or repeat over a longer distance than any of the few arrangements that are calculated.", "Measured on Fe0.5Ni0.5 (alloy, Fm-3m): ordered moment 2.54 μB (single crystal, for Fe, 300 K, disordered, neutron scattering).", "Measured on Fe0.5Ni0.5 (alloy, Fm-3m): ordered moment 0.67 μB (for Ni, neutron diffraction and magnetometry).", "Measured on Fe0.5Ni0.5 (alloy, Fm-3m): ordered moment 2.6 μB (for Fe, neutron diffraction and magnetometry).", "Measured on Fe50Ni50 (Fm-3m): saturation magnetisation 1.6 T (300 K, saturation flux density, quasi-static).", "Measured on Ni50Fe50 (fcc, Fm-3m): saturation magnetisation 1.6 T.", "Measured on Fe0.5Ni0.5 (alloy, Fm-3m): saturation moment per atom 1.65 μB (magnetisation).", "Measured on FeNi (alloy, Fm-3m): saturation moment per atom 1.64 μB (magnetic induction).", "Measured on Fe0.5Ni0.5 (alloy, Fm-3m): saturation moment per atom 1.56 μB (single crystal, 300 K, disordered, volume magnetization)."], "structure": {"cell": {"a": 2.513, "c": 3.533}, "sites": [["Fe", "1a", 0, 0, 0], ["Ni", "1d", 0.5, 0.5, 0.5]], "relaxed_in": "r²SCAN", "starting_structure": "a measured one from the Crystallography Open Database"}, "ground_state": {"method": "r²SCAN", "program": "dft", "energy_above_hull_meV_per_atom": 0}, "notes_on_the_results": {"notes": ["By their coarse meshes of k-points, the list's energies can be several meV off.", "The polarisation is averaged over about 0.1 eV, and is negative since it favours the minority spin.", "This is the lowest state found from 12 collinear starts. The list's distances and energies, per Fe or Ni atom, are from rougher runs with fewer k-points, on the structure relaxed from parallel spins. With the two compared states relaxed and with the full k-points, the best other state of short period lies 137 meV per Fe or Ni atom higher. An order that turns over less often, as with two layers up and two down, lies closer to parallel spins, at +57 meV per Fe or Ni atom with the full k-points, but isn't counted as the best other state. The list leaves out further states, from +169 up."]}}